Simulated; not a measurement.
{"formula": "La5Sc4Ge4", "space_group": "I4/m", "property": "relaxed structure and formation energy", "method": {"name": "r²SCAN", "program": "dft", "known_error": "On alloys and other crystals with few anions or none in our tests, it missed measured formation enthalpies by 0.05 eV per atom and volumes by 1.5% on average. Its competing phases and elements may have used any of our builds. Put on one zero, their energies agreed within 0.13 meV per atom in nine of ten, but about one magnetic run in fifty ended in another state."}, "notes": ["A learned potential took the relaxation's first steps, and DFT finished it. No distortion of lower symmetry was looked for, except any that an order of spins or orbitals brings, so the crystal may be unstable against one.", "The hull is built from a list of measured and predicted phases of these elements, in the same method. Most of those were relaxed by a learned potential and then loosely by DFT, which in a few left the potential's cell as it was.", "In our tests the cohesive energies of 22 transition metals missed by 0.4 eV per atom on average, and a compound carries its elements' errors in proportion.", "The states at the Fermi level are averaged over about 0.1 eV.", "A label such as La1 counts that element's sites, in the structure's order.", "The formation energy is relative to double hcp La, hcp Sc (ferromagnetic in r²SCAN, unlike the real metal; the moments lower that metal by about 40 meV per Sc atom) and diamond Ge.", "Our list of phases has no other structure of this formula, so none was compared.", "r²SCAN can give a metal moments that are too large, or that the real one lacks, and can choose the wrong order."], "values": {"formation_energy_eV_per_atom": -0.708, "energy_above_hull_meV_per_atom": 60, "cohesive_energy_eV_per_atom": 4.65, "band_gap_eV": 0.0, "states_at_fermi_level_per_eV_per_atom": 0.75, "unenhanced_sommerfeld_coefficient_mJ_per_K2_per_mol_of_atoms": 1.77, "density_g_per_cm3": 5.51, "volume_Å3_per_atom": 27.02, "magnetic_order": "ferromagnetic", "kind_of_order_is_decided_in_this_method": true, "net_moment_μB_per_formula_unit": 5.85, "dimensions_of_bonding": 3, "is_polar": false, "nearest_neighbours_Å": {"Sc–Ge": 2.85, "La–Ge": 3.24}, "neighbours": {"La1": "4 Ge at 3.29 Å and 8 La at 3.77 Å", "La2": "5 Ge (2 at 3.24, 2 at 3.31 and 1 at 3.39 Å), 4 Sc (2 at 3.50, 1 at 3.71 and 1 at 3.75 Å) and 4 La (2 at 3.77 and 2 at 3.88 Å)", "Sc": "3 Ge (1 at 2.85 and 2 at 2.90 Å), 5 Sc (4 at 3.20 and 1 at 3.32 Å) and 4 La (2 at 3.50, 1 at 3.71 and 1 at 3.75 Å)", "Ge": "3 Sc (1 at 2.85 and 2 at 2.90 Å) and 6 La at 3.24 to 3.39 Å"}, "lowest_mixture_of_other_formulas": [{"formula": "LaScGe", "space_group": "I4/mmm", "share_of_atoms": 0.923, "formation_energy_eV_per_atom": -0.832, "structure_is_from": "the Materials Project"}, {"formula": "La", "share_of_atoms": 0.077}], "energy_above_that_mixture_meV_per_atom": 60}, "structure": {"cell": {"a": 12.698, "c": 4.357}, "sites": [["La", "2a", 0, 0, 0], ["La", "8h", 0.2977, 0.3669, 0], ["Sc", "8h", 0.0991, 0.5852, 0], ["Ge", "8h", 0.0565, 0.2529, 0]], "relaxed_in": "r²SCAN", "before_relaxation": {"source": "a calculated one from the Alexandria database", "space_group": "I4/m", "cell": {"a": 12.613, "c": 4.357}, "sites": [["La", "2a", 0, 0, 0], ["La", "8h", 0.2992, 0.3695, 0], ["Sc", "8h", 0.0983, 0.586, 0], ["Ge", "8h", 0.0616, 0.2538, 0]]}}, "run_times": {"relaxation_and_ground_state": ["The learned potential PET-MAD, first guess at the structure, which DFT may not use (13 atoms): 16 s on 4 vCPUs (AMD EPYC).", "r²SCAN single point, 6 runs (13 atoms): from 16 s (96 k-points, light settings) to 65 s (96 k-points, spin-polarised, light settings) on 4 vCPUs (AMD EPYC), summing to 3.6 min.", "r²SCAN single point, 7 runs (spin-polarised): from 19 s (26 atoms, 48 k-points, light settings) to 31 s (13 atoms, 324 k-points) on 16 vCPUs (AMD EPYC), summing to 2.9 min.", "r²SCAN relaxation, 4 runs (spin-polarised): from 27 s (13 atoms, 135 k-points, 5 steps) to 3.2 min (26 atoms, 81 k-points, 9 steps) on 16 vCPUs (AMD EPYC), summing to 7.2 min.", "r²SCAN single point with band energies (13 atoms, 324 k-points, bands at 101 k-points, spin-polarised): 57 s on 16 vCPUs (AMD EPYC).", "Together these used 3.2 vCPU-hours."]}}